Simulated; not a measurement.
{"formula": "AlMoF6", "space_group": "Fm-3m", "property": "dielectric response", "method": {"name": "r²SCAN+U (U = 2.7 eV on Mo) finite displacements for the vibrations and the Born charges, by forces and Berry phases, and HSE06 perturbation theory for the electronic permittivity, at 0 K, in its magnetic order and averaged over that order's domains", "program": "dft", "known_error": "In our tests of this method on magnetic insulators in which HSE06 gave a value, most of them with a U, the electronic permittivity was typically 5% from the measured one (12 crystals, whose mean errors reached 10%), and the static one typically 7% (15, many measured at room temperature, whose mean errors reached 21%), but no tested crystal had a moment on a 4d or 5d metal."}, "notes": ["Perturbation theory here doesn't take r²SCAN with spin, so the electronic permittivity is HSE06's, on the same structure.", "The indices and the reflectance, at normal incidence, hold well below the gap and above the vibrations, and the polarisability is by Clausius and Mossotti's relation.", "Tensors have x along a and y in the plane of a and b, and a Born tensor is that of the atom at its site's listed position, with a row for each direction of the field.", "The listed frequencies are harmonic, at Γ and transverse, with each degenerate set given once, and a negative one is imaginary. Stability away from Γ wasn't calculated.", "The remaining notes are on the crystal's structure and ground state.", "The gap in r²SCAN+U may be too narrow, but a U on Mo or W can also open a gap in a crystal that is really a metal.", "r²SCAN+U can choose the wrong magnetic order, or give one to a crystal that really has none."], "caution": "Some of these results are doubtful; see the notes after them.", "values": {"static_permittivity": null, "electronic_permittivity": 2.04, "ionic_permittivity": null, "refractive_index": 1.43, "principal_refractive_indices": [1.429, 1.429, 1.429], "birefringence": 0.0, "reflectance_below_the_gap": 0.031, "electronic_polarisability_Å3_per_formula_unit": 7.06, "static_permittivity_tensor": null, "electronic_permittivity_tensor": [[2.04, 0, 0], [0, 2.04, 0], [0, 0, 2.04]], "born_charges_e": [{"site": "Al", "mean": 3.42}, {"site": "Mo", "mean": 3.25}, {"site": "F", "mean": -1.11, "tensor": [[-2.13, 0, 0], [0, -0.6, 0], [0, 0, -0.6]]}], "infrared_active_frequencies_cm-1": [252, 447, 595], "permittivity_that_each_adds": null, "other_optical_frequencies_cm-1": [-67, 199, 285, 523, 702], "highest_polar_longitudinal_frequency_cm-1": 747}, "structure": {"cell": {"a": 7.715}, "sites": [["Al", "4a", 0, 0, 0], ["Mo", "4b", 0.5, 0.5, 0.5], ["F", "24e", 0.2333, 0, 0]], "relaxed_in": "r²SCAN+U (U = 2.7 eV on Mo)", "starting_structure": "a calculated one, made by putting other elements into a structure from the Materials Project or the Crystallography Open Database and relaxing it with the learned potential PET-OMat"}, "ground_state": {"method": "r²SCAN+U", "program": "dft", "energy_above_hull_meV_per_atom": 25, "magnetic_order": "antiferromagnetic"}, "notes_on_the_results": {"notes": ["The static permittivity is too unsure to count as a result. A vibration at Γ is imaginary, at 67i cm⁻¹, so in r²SCAN+U the crystal would distort, unless zero-point motion or heat holds it. The ions' response holds only at a minimum. Moving the atoms along the vibration at 67i cm⁻¹ would lower the space group to I4/m, R-3 or C2/m, or further, depending on how its components are combined. As calculated, the static permittivity would be 4.45.", "The lowest optical vibration's kinetic energy is 100% F, and the highest one's 100% F.", "The structure's symmetry forbids piezoelectricity.", "For comparison, the crystal was relaxed again and calculated wholly in PBEsol, with a U of 4.38 eV on Mo. Its volume there is 0.1% larger. Its gap on the k-mesh is then 4.43 eV. That gives a mean electronic permittivity of 2.14 and no firm static one, with the lowest vibration at 62i cm⁻¹. That relaxation, and any run in PBEsol with phonons or Berry phases, count in this record's times, but not in its values."]}, "run_times": {"this_property": ["r²SCAN+U finite-difference Γ-point phonons with their ground state (16 atoms, 36 k-points, spin-polarised): 39 s on 16 vCPUs (AMD EPYC).", "r²SCAN+U single point with Berry-phase polarisation, 9 runs (16 atoms, 75 k-points, spin-polarised): 10 to 22 s each on 4 vCPUs (AMD EPYC), summing to 2.6 min.", "r²SCAN+U single point with Berry-phase polarisation, 2 runs (16 atoms, 75 k-points, spin-polarised): 11 to 15 s each on 16 vCPUs (AMD EPYC).", "HSE06 single point (16 atoms, 18 k-points, spin-polarised): 13 s on 16 vCPUs (AMD EPYC).", "HSE06 DFPT permittivity and Born charges with their ground state (16 atoms, 18 k-points, further k-points of its own for the field's response, spin-polarised): 2.0 min on 16 vCPUs (AMD EPYC).", "PBEsol+U single point, 2 runs (16 atoms, spin-polarised): 8 s (36 k-points) and 20 s (245 k-points) on 4 vCPUs (AMD EPYC).", "PBEsol+U relaxation (16 atoms, 36 k-points, spin-polarised, 5 steps): 18 s on 4 vCPUs (AMD EPYC).", "PBEsol+U single point with band energies (16 atoms, 245 k-points, bands at 49 k-points, spin-polarised): 15 s on 16 vCPUs (AMD EPYC).", "PBEsol+U single point with band energies (16 atoms, 245 k-points, bands at 4 k-points, spin-polarised): 23 s on 4 vCPUs (AMD EPYC).", "PBEsol+U DFPT Γ-point phonons, permittivity and Born charges with their ground state (16 atoms, 36 k-points, further k-points of its own for the field's response, spin-polarised): 34 s on 16 vCPUs (AMD EPYC).", "Together these used 82 vCPU-minutes."]}}